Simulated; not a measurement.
{"formula": "Tl3UF8", "space_group": "I4/mmm", "property": "effective masses", "method": {"name": "r²SCAN+U without spin–orbit coupling or phonons, as the bare bands' conductivity masses, averaged over each edge's carriers at 300 K", "program": "The DFT code and BoltzTraP2 26.3.1"}, "notes": ["A carrier's mass is the harmonic mean over directions.", "The distance to the next band is the least at one k-point, among the states within 0.1 eV of the edge.", "The masses are averaged over magnetic domains.", "A density-of-states mass is that of one band with both spins which would hold as many carriers.", "The moments are held in their order, which a real crystal may have lost at 300 K. Another order, even of nearly the same energy, can halve or double a heavy mass.", "Values are capped at 50 mₑ. A heavier mass is only rough, and the interpolation's noise can make it far too light.", "These masses can depend strongly on the U, and with the same U two codes differed by a quarter in one of our tests. Real carriers in such a crystal may hop as small polarons, which are left out.", "In reality an actinide's 5f bands are much changed by spin–orbit coupling and by correlation, which are left out, so the figures for any edge that is made of them are only a rough guide.", "Coordinates of k are in the reciprocal axes of the conventional cell.", "The remaining notes are on the crystal's structure and ground state.", "The ground state's moments on uranium are the spins alone, without the orbital moments that spin–orbit coupling brings. The real moments on uranium, and their order, may be quite different, or they may vanish.", "In our tests on UO₂, CeO₂ and CeF₃, the gap in r²SCAN+U was about 1 to 3 eV too narrow (against the measured gaps in Chen and Kaltsoyannis, J. Phys. Chem. C 126, 11426, 2022; Lukens et al., Chemical Science, 2023; and Itoh et al., Journal of Luminescence, 2009).", "With spin–orbit coupling a gap in r²SCAN+U is usually too narrow, so it needn't be nearer the real one than the gap without.", "r²SCAN+U can choose the wrong magnetic order, or give one to a crystal that really has none."], "caution": "Some of these results are doubtful; see the notes after them.", "structure": {"cell": {"a": 6.148, "c": 12.18}, "sites": [["Tl", "2a", 0, 0, 0], ["Tl", "4d", 0, 0.5, 0.25], ["U", "2b", 0, 0, 0.5], ["F", "16m", 0.2069, 0.2069, 0.3953]], "relaxed_in": "r²SCAN+U (U = 1 eV on uranium)", "starting_structure": "a calculated one, made by putting other elements into a structure from the Materials Project or the Crystallography Open Database and relaxing it with the learned potential PET-OMat"}, "values": {"electron_mass_mₑ": 38, "electron_masses_by_direction_mₑ": {"in the ab plane": 34, "along c": 48}, "electron_density_of_states_mass_mₑ": 21, "effective_density_of_conduction_states_at_300_K_per_cm3": 2.4e+21, "conduction_bottom_at": "zone-boundary point k = (0, 0, 1)", "distance_to_the_next_conduction_band_of_its_spin_eV": 0.0, "distance_to_the_conduction_bottom_of_the_other_spin_eV": 0.74, "hole_mass_mₑ": 4.0, "hole_masses_by_direction_mₑ": {"in the ab plane": 2.7, "along c": "over 50"}, "hole_density_of_states_mass_mₑ": 4.2, "effective_density_of_valence_states_at_300_K_per_cm3": 2.2e+20, "valence_top_at": "zone-boundary point k = (0.5, 0, 0.5)", "distance_to_the_next_valence_band_of_its_spin_eV": 0.89, "distance_to_the_valence_top_of_the_other_spin_eV": 0.92}, "ground_state": {"method": "r²SCAN+U", "program": "dft", "energy_above_hull_meV_per_atom": 4, "magnetic_order": "ferromagnetic", "kind_of_order_is_decided_in_this_method": false}, "notes_on_the_results": {"notes": ["Holes, whose edge lies at the zone-boundary point k = (0.5, 0, 0.5): 2.68 mₑ in the ab plane and 110 along c, with a harmonic mean of 3.97. Their density-of-states mass, that of one band with both spins which would hold as many carriers as all their valleys do, is 4.20 mₑ. At the edge's own wavevector, the next band of its spin lies 1.26 eV lower. Among the states within 0.1 eV of the edge, that vertical distance falls to about 0.89 eV. The other spin's edge lies about 0.92 eV lower.", "The gap of these bands, 1.48 eV, is well under HSE06's, 2.93, so their edges may be other states than the real ones, or have other shapes.", "The remaining notes are on the crystal's structure and ground state.", "The magnetic order is undecided, since the lowest states are too close to rank with confidence.", "The gap depends on the order: in r²SCAN+U and on the same k-points, another state, with opposed spins and no net moment, has a gap that is 0.12 eV wider."], "on_the_method": {"known_error": "We have no test on magnets or on bands as narrow as its electrons' and holes', whose masses depend strongly on the functional and the U, and whose real carriers often hop as small polarons."}}, "run_times": {"this_property": ["r²SCAN+U single point with band energies, 5 runs (12 atoms, 6×6×6 k-mesh, spin-polarised): from 20 s (bands at 1 k-point) to 70 s (bands at 320 k-points) on 16 vCPUs, summing to 3.0 min.", "BoltzTraP2, band interpolation and Boltzmann transport (12 atoms, 4 bands, 213 irreducible k-points): 4 s on 4 vCPUs (AMD EPYC).", "Together these used 47 vCPU-minutes."]}}